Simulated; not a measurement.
{"material": "amorphous In₂O₃", "defect": "Ca in place of In", "method": "These results are calculated by density functional theory, in the hybrid HSE06 unless a key names another functional. The film is modelled by 6 periodic cells, with no surface, which were chosen from 8 for a low energy and a wide gap. First the learned potential PET-MAD-S 1.6 quenched them from the melt at about 60 K/ps, with springs to keep hot anions from pairing. r²SCAN then aged each by keeping whichever of over 100 local disturbances lowered it, and r²SCAN+rVV10 relaxed it to zero stress. Plain r²SCAN then relaxed its atoms once more. Each site is a random In atom of a cell. The film only relaxes about the defect, and isn't melted or annealed with it, so an impurity that was there during growth may be bonded otherwise. Our plane-wave PAW DFT code relaxed each charge at fixed volume and spin, first in r²SCAN (500 eV) from distorted starts and from the neighbouring charges' structures, and then in HSE06 (450 eV) from the best of those, at the k-point (¼, ¼, ¼), with Γ too for the band edges. Spin–orbit coupling and zero-point motion are left out. Charged cells have Kumagai and Oba's correction, and vertical levels that of Gake et al., both in our own code, with the film's dielectric constants from perturbation theory in r²SCAN, at Γ in one to three of its cells.", "known_error": "In our tests, mostly on vacancies, H and main-group guests in oxides and nitrides, a site's thermodynamic level in HSE06 moved by 0.05 eV in VASP at the same structures (root mean square), by 0.2 in a cell four times as large, and by 0.2 with 60% more starts, which moved a mean of six sites by 0.1. Most hardly moved, and a few by 1 eV or more. Those starts moved HSE06's vertical levels by 0.4 eV, and formation energies in both HSE06 and r²SCAN by 0.2, apart from two sites in Si₃N₄. Where we compared them, HSE06's gaps of such cells lay from about 1.5 eV under measured ones (SiO₂ and AlN) to about 1 over (Nb₂O₅), so whether a level near an edge is in a real film's gap isn't settled.", "check_against_measurements": "In HSE06, eleven vertical levels in amorphous oxides were 0.9 eV from measured absorption, photoemission and detrapping energies (root mean square), which misses our bar of 0.6, though an absorption also has the attraction that these leave out. The error in a change was 1.2 eV, against 2.1 for predicting none. HSE06's thermodynamic levels in two silicate glasses failed against redox potentials in melts: under 80% of pairs were in order, and changes were worse than predicting none. A melt compensates each charge and these cells don't, and the errors follow the defect's charge, by about 1 eV for each unit.", "definitions": "A level is the Fermi level at which two relaxed charges are equal in energy, whatever barrier lies between them. A vertical level keeps the atoms of its first charge, and has no attraction between electron and hole. Each method's edges are its own highest filled and lowest empty levels of the same cell with nothing added. They can be tail states, and they and the film's own traps can lie on the miscoordinated atoms that a fast quench leaves. U is the level at which a charge gains an electron less that at which it loses one. It is given only at sites where every carrier is on or beside the defect, and the spin on the Ca changes in both steps with no bond between anions made or broken, so its mean needn't be the difference of the mean levels. A carrier counts as spread if under about half of it lies in a sphere of 15 atoms' volume. So small a cell can't hold a shallow, hydrogen-like state. A state with no unpaired electron is spin-restricted. Each method has its own state of each charge, which is the lowest that it found, except that one with a spread carrier has to be 0.7 eV lower to count, and one with a carrier trapped elsewhere 0.5 eV. Charges that weren't tried can be lower, as the film itself can trap further carriers. A bond is any contact within 0.45 Å of the covalent radii's sum that no third atom bridges at over 80°. Formation energies have the Fermi level at the method's own valence edge, and exchange atoms with fcc Ca and tetragonal In. They leave out what the glass itself gained, where undoing the defect shows a gain. If the Ca held all the change, its formal valence would be the charge plus 3. An atom's spin or share is that in its Voronoi cell.", "charges_tried": ["0", "−1"], "site": "6 of 6", "place_angstrom": [6.63, -0.08, 4.91], "bonds_of_the_In_that_was_there_in_r2scan": "O at 2.08, O at 2.12, O at 2.14, O at 2.15, O at 2.20 Å", "the_host_cells_atoms_by_number_of_bonds_in_r2scan": {"In": {"4": 2, "5": 14, "6": 26}, "O": {"3": 18, "4": 45}}, "structure_before_relaxing_made_from_the_r2scan_host": {"lattice_angstrom": [[11.259, -0.035, -0.654], [-0.027, 11.028, 0.091], [-0.638, 0.089, 11.024]], "positions_angstrom": {"In1": [0.72, 10.88, 9.2], "In2": [7.15, 8.45, 10.65], "In3": [4.49, 6.58, 10.65], "In4": [0.12, 1.04, 3.7], "In5": [6.17, 4.48, 4.5], "In6": [7.61, 6.42, 7.94], "In7": [10.41, 7.83, 2.29], "In8": [1.18, 4.99, 9.66], "In9": [8.27, 10.17, 2.39], "In10": [10.81, 8.02, 9.07], "In11": [3.63, 9.6, 10.62], "In12": [7.71, 7.74, 4.87], "In13": [8.23, 2.53, 2.06], "In14": [1.79, 7.67, 4.61], "In15": [1.99, 6.27, 1.59], "In16": [2.97, 4.67, 5.1], "In17": [6.49, 0.82, 10.46], "In18": [0.87, 2.53, 6.79], "In19": [9.32, 2.75, 8.66], "In20": [5.06, 8.12, 2.64], "In21": [4.71, 7.29, 5.83], "In22": [-0.7, 5.95, 6.53], "In23": [1.87, 10.05, 2.02], "In24": [1.62, 2.41, 0.79], "In25": [3.01, 10.61, 6.04], "In26": [4.08, 4.63, 8.11], "In27": [4.63, 3.55, 1.15], "In28": [5.5, 9.62, 8.06], "In29": [9.04, 2.07, 5.19], "In30": [2.17, 7.76, 7.84], "In31": [10.31, 10.77, -0.1], "In32": [6.56, 4.09, 10.12], "In33": [7.63, 5.96, 1.83], "In34": [10.71, 9.65, 5.24], "In35": [3.25, 1.99, 3.69], "In36": [8.71, 10.1, 7.73], "In37": [10.16, 5.12, -0.29], "In38": [6.27, 1.98, 7.12], "In39": [0.11, 4.35, 3.65], "In40": [3.28, 1.84, 8.97], "In41": [5.28, 0.47, 1.94], "O42": [10.8, 5.76, 1.65], "O43": [1.98, 3.65, 8.28], "O44": [2.46, 2.71, 5.44], "O45": [6.4, 7.57, 1.16], "O46": [0.03, 9.66, 11.04], "O47": [4.36, 3.42, 9.99], "O48": [8.71, 8.06, 8.79], "O49": [2.01, 0.73, 7.52], "O50": [0.33, 6.61, 8.25], "O51": [1.97, 5.71, 3.6], "O52": [1.72, 1.25, 10.27], "O53": [8.78, 3.69, 0.42], "O54": [10.75, 9.52, 7.48], "O55": [9.86, 0.67, 8.89], "O56": [3.73, 7.26, 1.06], "O57": [8.85, 0.79, 0.81], "O58": [7.88, 0.71, 6.55], "O59": [6.47, 7.98, 6.83], "O60": [3.58, 1.78, 1.6], "O61": [7.17, 2.28, 9.05], "O62": [5.83, 5.66, 8.89], "O63": [2.01, 9.12, 9.42], "O64": [6.0, 6.63, 4.13], "O65": [10.35, 10.03, 3.13], "O66": [0.6, 0.63, 1.64], "O67": [1.29, 2.82, 2.88], "O68": [7.2, 10.22, 9.25], "O69": [0.07, 6.41, 10.91], "O70": [4.99, 0.82, 3.92], "O71": [8.54, 7.45, 2.99], "O72": [7.96, 0.91, 3.56], "O73": [4.39, 3.87, 3.46], "O74": [1.46, 9.16, 6.14], "O75": [-1.11, 3.02, 7.43], "O76": [10.92, 0.86, 5.14], "O77": [4.58, 0.19, 9.49], "O78": [11.7, 4.45, 5.03], "O79": [3.84, 8.84, 7.1], "O80": [8.66, 9.43, 5.66], "O81": [3.89, 9.91, 1.58], "O82": [-0.4, 3.61, 10.58], "O83": [6.63, 9.36, 3.66], "O84": [3.76, 8.4, 4.26], "O85": [5.19, 0.07, 6.49], "O86": [10.0, 2.68, 3.29], "O87": [10.95, 7.44, 4.43], "O88": [6.58, 10.27, 0.96], "O89": [7.65, 4.31, 3.07], "O90": [8.5, 6.41, -0.04], "O91": [9.36, 9.09, 0.81], "O92": [2.63, 6.5, 6.2], "O93": [7.21, 3.11, 5.65], "O94": [1.22, 8.18, 2.58], "O95": [2.67, 4.4, 0.62], "O96": [8.54, 6.17, 6.06], "O97": [4.43, 2.69, 7.41], "O98": [2.13, 0.1, 3.97], "O99": [5.13, 8.39, 9.74], "O100": [6.36, 2.08, 1.05], "O101": [3.0, 6.17, 9.16], "O102": [8.54, 4.75, 8.85], "O103": [4.83, 5.14, 6.11], "O104": [6.05, 4.98, 0.72], "Ca105": [6.63, -0.08, 4.91]}}, "gap_in_hse06_ev": 1.91, "gap_in_r2scan_ev": 0.88, "levels": [{"charges": "0/−1", "above_valence_edge_in_hse06_ev": 1.06, "below_conduction_edge_in_hse06_ev": 0.85, "above_valence_edge_in_r2scan_ev": 0.34, "notes_on_hse06": ["Here a carrier lies mainly on the film's atoms beyond the defect's first neighbours at charge 0, in a trap that the film has anyway or that the defect made."]}], "states_in_hse06": [{"charge": "0", "unpaired_electrons": 1, "carriers": "some trapped elsewhere in the film", "lowest_of_the_charges_tried_at_fermi_levels": "below 1.06 eV", "formation_energy_in_r2scan_ev": -1.46, "bonds_of_the_added_Ca": "O at 2.21, O at 2.24, O at 2.27, O at 2.33, O at 2.37, O at 2.50 Å", "atoms_with_most_spin": [{"atom": "O47", "spin": 0.57, "from_the_added_atom_angstrom": 6.3, "bonds": "In at 2.20, In at 2.20, In at 2.26 Å"}, {"atom": "O97", "spin": 0.42, "from_the_added_atom_angstrom": 4.5, "bonds": "In at 2.03, In at 2.12, In at 2.12 Å"}], "other_minima": [{"uncorrected_energy_over_this_in_hse06_ev": 0.52, "unpaired_electrons": 1}, {"uncorrected_energy_over_this_in_hse06_ev": 0.65, "unpaired_electrons": 1, "carriers": "on or beside the defect"}], "unpaired_electrons_tried_in_either_method": [1], "starts": {"HSE06": 3, "r²SCAN": 9}, "largest_force_ev_per_angstrom": 0.044, "relaxed_positions_of_atoms_that_moved_over_0.15_angstrom": {"In11": [3.56, 9.73, 10.58], "In25": [3.38, 10.31, 5.52], "In27": [4.66, 3.59, 1.43], "In32": [6.63, 4.14, 9.99], "In33": [7.66, 5.77, 1.67], "O42": [10.93, 5.73, 1.56], "O47": [4.54, 3.31, 9.73], "O49": [1.77, 0.86, 7.66], "O52": [1.8, 1.15, 10.42], "O53": [8.67, 3.88, 0.54], "O56": [3.75, 7.12, 1.25], "O58": [8.02, 0.72, 6.66], "O70": [4.72, 0.49, 4.04], "O71": [8.7, 6.94, 3.04], "O74": [1.58, 9.24, 6.05], "O83": [6.76, 9.18, 3.52], "O89": [7.29, 4.2, 2.94], "O97": [4.51, 2.71, 7.57], "O98": [2.01, 0.06, 3.82], "O104": [5.94, 4.88, 0.51], "Ca105": [6.75, -0.29, 4.99]}}, {"charge": "−1", "unpaired_electrons": 0, "lowest_of_the_charges_tried_at_fermi_levels": "above 1.06 eV", "formation_energy_in_r2scan_ev": -1.12, "correction_included_in_hse06_ev": 0.15, "bonds_of_the_added_Ca": "O at 2.20, O at 2.24, O at 2.28, O at 2.29, O at 2.35, O at 2.59 Å", "unpaired_electrons_tried_in_either_method": [0], "starts": {"HSE06": 1, "r²SCAN": 7}, "largest_force_ev_per_angstrom": 0.022, "relaxed_positions_of_atoms_that_moved_over_0.15_angstrom": {"In33": [7.69, 5.83, 1.74], "O53": [8.7, 3.84, 0.51], "O71": [8.69, 7.08, 3.05], "O83": [6.76, 9.22, 3.53], "O85": [5.11, 0.09, 6.62], "Ca105": [6.65, -0.23, 4.96]}}]}